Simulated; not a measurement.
{"formula": "W7Mo", "space_group": "Im-3m", "property": "electron–phonon coupling and superconductivity", "method": {"name": "Harmonic phonons and their coupling to the electrons by linear response in r²SCAN, without spin–orbit coupling, and then the isotropic Eliashberg equations, with an assumed μ* of 0.13, the conventional value (arXiv:cond-mat/9604124), which we take at the phonons' root mean square energy", "program": "dft", "known_error": "In our tests on 39 superconductors it gave 0.3 to 5.5 times the measured transition temperature, and typically 1.3 times, on 20 its λ was typically 1.5 times the value inferred from experiment, and a few metals that hardly superconduct, or don't, got transitions of up to 12 K."}, "notes": ["The mesh of phonons stands for a supercell 16 Å wide. The electrons' smearing of 0.4 eV, with which the phonons were calculated, can hide a weak charge-density wave.", "Spin–orbit coupling is left out, which may matter with W.", "A transition temperature of zero means that none was found down to 0.1 K."], "values": {"electron_phonon_coupling_lambda": 0.28, "lambda_by_the_element_that_moves": {"W": 0.24, "Mo": 0.03}, "three_lowest_branches_share_of_lambda_percent": 11, "most_strongly_coupled_share_of_the_zone_that_gives_half_of_lambda_percent": 35, "superconducting_temperature_K": 0.0, "superconducting_temperature_at_other_mu_star_K": {"0.10": 0, "0.16": 0}, "superconducting_temperature_anisotropic_K": 0.0, "sommerfeld_coefficient_with_phonon_enhancement_mJ_per_K2_per_mol_of_formula_units": 9.4, "states_of_both_spins_at_fermi_level_per_eV_per_atom": 0.39, "plasma_energy_eV": 7.4, "root_mean_square_fermi_speed_1e6_m_per_s": 0.93, "coupling_weighted_logarithmic_mean_phonon_energy_meV": 20, "coupling_weighted_root_mean_square_phonon_energy_meV": 21, "lambda_times_mean_square_phonon_energy_meV2": 120, "phonon_energy_below_which_half_of_lambda_lies_meV": 20, "highest_phonon_energy_meV": 31}, "structure": {"cell": {"a": 6.336}, "sites": [["W", "6b", 0, 0.5, 0.5], ["W", "8c", 0.25, 0.25, 0.25], ["Mo", "2a", 0, 0, 0]], "relaxed_in": "r²SCAN", "starting_structure": "an ordered model of a disordered alloy, made by putting other elements into a structure from the Materials Project or the Crystallography Open Database and relaxing it with the learned potential PET-OMat"}, "ground_state": {"method": "r²SCAN", "program": "dft", "energy_above_hull_meV_per_atom": 8, "magnetic_order": "none"}, "notes_on_the_results": {"notes": ["With an eighth of the points on the mesh for the Fermi surface, λ comes out 3% lower. The full mesh's density of states is within 3% of the converged one. There were 2 runs, in which the phonons' mesh, the k-points and the Fermi surface's mesh stood for supercells of the following widths. At 16, 33 and 88 Å, the Fermi surface wasn't well resolved, and λ was 0.31. The run at 16, 33 and 121 Å gave this result. The phonons' own mesh wasn't refined. The phonons were calculated directly at none of the wavevectors that would double the primitive cell, so an instability there could be missed.", "The remaining notes are on the crystal's structure and ground state.", "The crystal lies 8 meV per atom above another structure of this formula, one from Alexandria in space group R-3m."]}, "run_times": {"this_property": ["r²SCAN single point, 2 runs (8 atoms): 6 s (5×5×5 k-mesh) and 6 s (9×9×9 k-mesh) on 4 vCPUs.", "r²SCAN relaxation (8 atoms, 7×7×7 k-mesh, 4 steps): 7 s on 4 vCPUs (AMD EPYC).", "r²SCAN DFPT electron–phonon coupling with its ground state, Boltzmann resistivity and Eliashberg equations, 2 runs (8 atoms, 6×6×6 k-mesh, 3×3×3 q-mesh): 36 min (22×22×22 fine k- and q-mesh) and 37 min (16×16×16 fine k- and q-mesh) on 60 vCPUs (Intel Xeon).", "Together these used 73 vCPU-hours."]}}